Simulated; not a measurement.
{"material": "amorphous SiO₂/largely crystalline HfO₂ with an oxide layer of 75% V and 25% Ca", "family": "dipole layers between amorphous silica and largely crystalline hafnia", "design": {"dopant": "Ca", "codopant": "V", "share": 75}, "added_cations_1e14_per_cm2": {"Ca": 1.81, "V": 5.44}, "method": "Learned potentials made this structure. NEP89 quenched the two films, and PET-MAD relaxed them, and then, with every mass set to 25 u, melted the middle of the stack at 5000 K, held it at 3200 K for 4.5 ps, cooled it to 1400 K in 9 ps and then to 100 K, and relaxed it. r²SCAN at 500 eV (PAW, Γ point, dipole correction) then relaxed it for up to 12 steps, towards 0.12 eV/Å. Atoms tagged 0 stayed where the potentials put them, and those tagged 2 moved as one body. The undoped stacks' and crystalline oxides' values were calculated beforehand in the DFT code, with the same PAW files. A threshold shift is the vacuum step of a blank, which is the same stack with a layer of HfO₂, less this stack's.", "check_against_measurements": "This method missed its check: for six elements, differences between mean shifts were 0.32 V off, where 0.25 was allowed and predicting no change gives 0.44. That supports a large change's direction, and not its size. The other quantities are unchecked. No measured shift was compared for Ca. No measured shift was compared for V.", "limits": "There is no silicon channel, gate metal or fixed charge, and the layer was put at the interface by hand. The potentials have no explicit long-range electrostatics. PET-MAD's energies favour large dipoles more than r²SCAN's do, so it probably exaggerates differences between layers. The slab's free faces can set its gap. The melt's height is fixed by an assumed volume for each oxide, which the added thickness mostly repeats.", "note": "This is one small glass. Its step scatters from glass to glass by 0.6 to 1.2 V, depending on the layer, so only the mean of many is a prediction. A state's shares are as the DFT code divides it among the atoms, and another division would give other shares.", "zero_of_the_shifts": "The blank only adds HfO₂ to HfO₂, which should shift nothing, yet its vacuum step lies 0.26 ± 0.05 V from that of the stack with no layer, for an unknown cause. So the zero of these shifts is unsure by about that much, and those from the blank were mostly more negative than the measured ones.", "threshold_shift_of_all_cells_V": {"mean": -0.392, "standard_error": 0.072, "cells": 125, "mean_from_the_stack_with_no_layer": -0.116}, "r2SCAN": {"vacuum_step_hafnia_less_silica_eV": -0.36, "slab_gap_eV": 1.753, "highest_filled_state_shares": {"O": 0.95, "Si": 0.0, "Hf": 0.05, "V": 0.0, "Ca": 0.0}, "lowest_empty_state_shares": {"O": 0.23, "Si": 0.01, "Hf": 0.01, "V": 0.75, "Ca": 0.0}, "threshold_shift_V": -1.199, "largest_force_left_eV_per_angstrom": 0.149, "dopants": {"Ca": {"effective_coordination_number": 5.09, "oxygen_bond_angstrom": 2.376, "share_of_its_oxygens_on_Si": 0.5, "share_of_its_oxygens_on_Hf": 0.33}, "V": {"effective_coordination_number": 3.56, "oxygen_bond_angstrom": 1.704, "share_of_its_oxygens_on_Si": 0.3, "share_of_its_oxygens_on_Hf": 0.39}}, "Si_O_Si_bridges": 43, "oxygens_on_one_Si": 10, "O_O_bonds": 0}, "structure_from_the_learned_potentials": {"cell_angstrom": [10.5, 10.5, 30.0], "elements": "O O Si O O O O Si Si O O Si O O O Si O O Si Si Si O O Si O O O Si O O Si Si O O O O O Si Si O O O Si Si O O Si O O Si O O O O O O O O O Si O Si Si O O O O Si Si O O Si O Hf O Hf O Hf Hf O O Hf Hf O O O O Hf O O O O O O O Hf O Hf O Hf O Hf O O Hf O O Hf O O O Hf O Hf O O O O O Hf O O O Hf O O O O Hf Hf O Hf Hf Hf O O O Hf O O O O O Hf O V O O V O Ca O O Ca O O V O V V O O O O O V O O O", "tags": "0111010001010011100100100000110011000100101011101110101000011010111101111122111211212222112221121111121221112222222211111211121212211212222112221111111111111111111111111", "positions_angstrom": [[2.293, 9.936, 7.364], [7.94, 0.653, 10.031], [4.72, 9.088, 11.061], [2.641, 5.578, 10.874], [10.026, 10.475, 7.569], [9.484, 5.4, 14.724], [7.614, 9.796, 6.26], [3.198, 8.731, 6.77], [0.568, 2.601, 8.837], [4.164, 1.218, 12.633], [9.346, 1.275, 5.472], [4.921, 0.052, 13.481], [1.461, 1.271, 8.845], [9.196, 4.045, 5.604], [5.565, 3.514, 12.584], [6.505, 6.758, 9.888], [3.674, 4.032, 16.138], [6.15, 9.936, 8.416], [1.002, 10.329, 8.264], [6.788, 4.271, 11.857], [3.392, 6.002, 7.646], [3.493, 7.612, 7.923], [7.607, 4.956, 13.063], [0.441, 7.893, 5.97], [5.853, 1.203, 6.454], [0.282, 7.858, 7.611], [1.754, 5.787, 7.712], [6.083, 5.442, 6.912], [7.824, 7.603, 10.153], [5.583, 10.449, 10.759], [0.398, 6.431, 8.422], [9.341, 2.633, 6.393], [6.357, 5.391, 10.803], [3.759, 3.192, 10.807], [2.081, 8.043, 5.698], [0.166, 2.857, 7.295], [4.703, 9.292, 6.288], [2.966, 4.283, 9.92], [6.062, 10.117, 6.8], [10.09, 9.16, 5.388], [0.581, 5.584, 12.567], [6.029, 2.026, 8.915], [1.283, 6.327, 11.324], [9.2, 10.286, 6.164], [0.759, 9.47, 9.695], [1.533, 3.758, 9.398], [1.698, 9.346, 11.062], [9.614, 5.577, 7.826], [9.386, 1.158, 11.955], [4.153, 2.798, 12.331], [9.745, 2.565, 9.73], [6.267, 6.156, 8.354], [4.086, 4.782, 18.586], [4.55, 5.86, 6.445], [3.216, 9.453, 10.571], [10.116, 6.56, 5.458], [7.469, 5.895, 6.138], [5.995, 3.833, 6.915], [8.076, 2.392, 7.373], [6.386, 0.561, 9.536], [4.758, 9.124, 12.691], [9.087, 5.544, 6.249], [8.679, 1.955, 10.744], [3.85, 4.76, 8.616], [7.174, 6.475, 15.184], [3.196, 3.368, 13.534], [5.228, 7.728, 10.377], [0.101, 4.635, 13.784], [6.465, 2.39, 7.398], [7.664, 3.106, 11.151], [0.318, 6.439, 10.01], [7.852, 5.105, 14.637], [6.542, 4.752, 20.841], [8.03, 0.807, 20.442], [4.695, 0.512, 22.602], [8.187, 1.774, 24.181], [1.186, 4.501, 18.725], [10.06, 3.046, 19.199], [1.065, 0.392, 20.432], [6.433, 2.925, 24.61], [5.132, 10.294, 18.808], [6.175, 8.616, 19.492], [9.933, 4.36, 23.079], [10.035, 2.772, 16.931], [4.694, 5.762, 22.597], [9.94, 0.483, 24.555], [1.183, 0.517, 22.598], [4.689, 7.021, 24.178], [6.813, 5.827, 17.734], [2.918, 4.655, 21.006], [9.942, 8.175, 24.608], [8.19, 8.49, 22.795], [4.691, 8.489, 22.79], [4.941, 7.296, 20.119], [10.038, 4.419, 20.93], [4.687, 1.774, 24.181], [6.406, 9.841, 21.039], [4.706, 5.405, 20.317], [6.008, 8.246, 17.435], [2.845, 3.298, 18.27], [2.92, 10.249, 20.916], [1.184, 1.774, 24.18], [7.993, 9.858, 18.955], [1.184, 3.241, 22.788], [1.186, 7.025, 24.175], [10.15, 6.871, 20.112], [8.859, 7.496, 17.352], [1.257, 5.708, 20.427], [6.443, 0.484, 24.553], [4.686, 3.236, 22.786], [2.936, 5.732, 24.54], [9.939, 9.612, 23.082], [8.182, 5.767, 22.598], [2.935, 4.355, 23.076], [8.184, 3.24, 22.79], [1.178, 5.765, 22.595], [4.36, 10.399, 14.969], [9.864, 1.717, 20.708], [1.306, 1.909, 19.105], [7.837, 2.281, 16.746], [8.707, 9.329, 13.452], [2.937, 8.172, 24.606], [0.905, 9.389, 18.929], [4.76, 0.854, 20.492], [8.932, 4.695, 18.652], [6.437, 5.732, 24.554], [6.187, 1.28, 16.71], [6.437, 8.174, 24.612], [5.218, 10.035, 16.74], [6.442, 9.607, 23.084], [8.195, 0.516, 22.6], [9.466, 8.524, 19.173], [8.341, 5.581, 20.327], [6.435, 4.359, 23.081], [3.857, 2.252, 19.517], [9.934, 2.926, 24.608], [2.937, 0.483, 24.549], [8.188, 7.022, 24.182], [2.936, 2.924, 24.606], [7.522, 3.868, 15.601], [9.862, 9.686, 20.901], [1.189, 8.492, 22.784], [9.933, 5.733, 24.55], [2.94, 9.608, 23.081], [1.261, 4.57, 14.998], [0.307, 1.468, 15.96], [0.429, 0.082, 16.676], [2.039, 2.281, 16.493], [2.569, 3.386, 15.161], [1.189, 7.347, 17.141], [8.995, 9.147, 11.105], [1.473, 7.875, 11.732], [10.121, 3.199, 13.336], [10.319, 5.543, 16.981], [1.17, 1.474, 14.362], [8.314, 2.041, 18.691], [2.098, 8.235, 18.184], [8.858, 1.085, 15.352], [0.526, 1.555, 12.676], [7.849, 10.32, 14.428], [6.522, 0.503, 13.492], [7.776, 7.447, 19.897], [2.377, 7.126, 19.521], [3.354, 9.013, 17.369], [7.013, 9.413, 15.552], [7.229, 7.078, 16.85], [6.437, 1.885, 20.714], [1.454, 2.373, 11.713], [1.092, 10.344, 12.162]]}, "structure_after_r2SCAN": {"cell_angstrom": [10.5, 10.5, 30.0], "elements": "O O Si O O O O Si Si O O Si O O O Si O O Si Si Si O O Si O O O Si O O Si Si O O O O O Si Si O O O Si Si O O Si O O Si O O O O O O O O O Si O Si Si O O O O Si Si O O Si O Hf O Hf O Hf Hf O O Hf Hf O O O O Hf O O O O O O O Hf O Hf O Hf O Hf O O Hf O O Hf O O O Hf O Hf O O O O O Hf O O O Hf O O O O Hf Hf O Hf Hf Hf O O O Hf O O O O O Hf O V O O V O Ca O O Ca O O V O V V O O O O O V O O O", "tags": "0111010001010011100100100000110011000100101011101110101000011010111101111122111211212222112221121111121221112222222211111211121212211212222112221111111111111111111111111", "positions_angstrom": [[2.293, 9.936, 7.364], [7.931, 0.667, 10.105], [4.705, 9.135, 11.089], [2.649, 5.575, 10.86], [10.026, 10.475, 7.569], [9.545, 5.384, 14.724], [7.614, 9.796, 6.26], [3.198, 8.731, 6.77], [0.568, 2.601, 8.837], [4.223, 1.283, 12.689], [9.346, 1.275, 5.472], [4.996, 0.107, 13.509], [1.461, 1.271, 8.845], [9.196, 4.045, 5.604], [5.589, 3.573, 12.568], [6.483, 6.814, 9.875], [4.114, 4.732, 15.653], [6.15, 9.936, 8.416], [1.002, 10.329, 8.264], [6.799, 4.323, 11.818], [3.392, 6.002, 7.646], [3.493, 7.612, 7.923], [7.738, 4.896, 12.992], [0.441, 7.893, 5.97], [5.853, 1.203, 6.454], [0.282, 7.858, 7.611], [1.754, 5.787, 7.712], [6.083, 5.442, 6.912], [7.809, 7.656, 10.1], [5.524, 10.506, 10.737], [0.398, 6.431, 8.422], [9.341, 2.633, 6.393], [6.325, 5.494, 10.843], [3.776, 3.18, 10.787], [2.081, 8.043, 5.698], [0.166, 2.857, 7.295], [4.703, 9.292, 6.288], [2.972, 4.272, 9.918], [6.062, 10.117, 6.8], [10.09, 9.16, 5.388], [0.532, 5.484, 12.48], [6.029, 2.026, 8.915], [1.274, 6.291, 11.31], [9.2, 10.286, 6.164], [0.782, 9.411, 9.636], [1.533, 3.752, 9.406], [1.641, 9.311, 11.052], [9.614, 5.577, 7.826], [9.306, 1.428, 12.11], [4.175, 2.848, 12.328], [9.756, 2.527, 9.736], [6.267, 6.156, 8.354], [4.244, 4.64, 18.47], [4.55, 5.86, 6.445], [3.178, 9.487, 10.664], [10.116, 6.56, 5.458], [7.469, 5.895, 6.138], [5.995, 3.833, 6.915], [8.076, 2.392, 7.373], [6.388, 0.567, 9.54], [4.819, 9.179, 12.709], [9.087, 5.544, 6.249], [8.651, 2.017, 10.762], [3.85, 4.76, 8.616], [7.227, 6.42, 15.107], [3.151, 3.48, 13.424], [5.21, 7.796, 10.353], [0.269, 4.704, 13.874], [6.465, 2.39, 7.398], [7.609, 3.196, 10.985], [0.306, 6.421, 10.003], [7.932, 5.057, 14.579], [6.684, 4.634, 20.774], [8.204, 0.678, 20.383], [4.849, 0.387, 22.538], [8.341, 1.649, 24.117], [1.288, 4.446, 18.708], [10.203, 2.963, 19.185], [1.217, 0.285, 20.377], [6.587, 2.8, 24.546], [5.294, 10.202, 18.752], [6.326, 8.494, 19.43], [10.087, 4.234, 23.015], [10.218, 2.899, 16.81], [4.848, 5.637, 22.533], [10.094, 0.358, 24.491], [1.338, 0.392, 22.534], [4.843, 6.896, 24.114], [6.903, 5.726, 17.686], [3.06, 4.525, 20.905], [10.097, 8.05, 24.544], [8.344, 8.365, 22.731], [4.846, 8.364, 22.726], [5.106, 7.148, 20.028], [10.18, 4.323, 20.877], [4.842, 1.649, 24.117], [6.561, 9.711, 20.973], [4.861, 5.263, 20.23], [6.147, 8.169, 17.365], [2.925, 3.22, 18.342], [3.063, 10.128, 20.845], [1.339, 1.65, 24.116], [8.149, 9.738, 18.877], [1.338, 3.116, 22.724], [1.34, 6.9, 24.111], [10.284, 6.752, 20.017], [8.955, 7.384, 17.283], [1.401, 5.643, 20.394], [6.598, 0.359, 24.489], [4.841, 3.111, 22.722], [3.09, 5.607, 24.476], [10.094, 9.486, 23.018], [8.337, 5.642, 22.534], [3.09, 4.23, 23.012], [8.338, 3.115, 22.726], [1.333, 5.64, 22.531], [4.464, 10.421, 14.999], [10.025, 1.612, 20.679], [1.446, 1.828, 19.064], [8.007, 2.279, 16.722], [8.775, 9.388, 13.389], [3.091, 8.047, 24.542], [1.038, 9.314, 18.853], [4.922, 0.741, 20.448], [9.001, 4.566, 18.616], [6.592, 5.607, 24.49], [6.409, 1.211, 16.669], [6.591, 8.049, 24.548], [5.384, 9.982, 16.712], [6.597, 9.482, 23.02], [8.349, 0.392, 22.536], [9.613, 8.415, 19.093], [8.473, 5.487, 20.291], [6.59, 4.234, 23.017], [3.995, 2.141, 19.522], [10.089, 2.801, 24.544], [3.091, 0.358, 24.485], [8.343, 6.897, 24.118], [3.09, 2.798, 24.542], [7.597, 3.8, 15.502], [10.013, 9.569, 20.83], [1.343, 8.366, 22.72], [10.088, 5.608, 24.486], [3.094, 9.482, 23.017], [1.478, 5.054, 14.956], [0.46, 1.585, 15.822], [0.77, 0.398, 16.785], [2.396, 2.735, 16.309], [2.877, 3.948, 15.086], [1.301, 7.304, 17.101], [9.007, 9.146, 11.104], [1.462, 7.835, 11.727], [10.521, 3.141, 13.731], [10.431, 5.486, 16.988], [1.237, 1.066, 14.305], [8.546, 1.893, 18.617], [2.242, 8.159, 18.14], [9.03, 1.048, 15.373], [0.532, 1.512, 12.721], [7.946, 10.355, 14.411], [6.6, 0.547, 13.498], [7.928, 7.35, 19.845], [2.527, 7.044, 19.472], [3.512, 8.918, 17.332], [7.13, 9.373, 15.473], [7.32, 6.97, 16.789], [6.617, 1.757, 20.621], [1.48, 2.264, 11.724], [0.832, 10.272, 12.04]]}, "run_times": ["melt and quench of 2 cells with the learned potential PET-MAD, 64 runs (169 atoms): 3,159 to 12,857 s each on 4 vCPUs (AMD EPYC, Intel Xeon).", "r²SCAN relaxation, 128 runs (169 atoms): 112 to 1,063 s each on 16 vCPUs (AMD EPYC, Intel Xeon).", "HSE06 single point, 4 runs (169 atoms): 953 to 1,256 s each on 16 vCPUs (AMD EPYC, Intel Xeon)."]}